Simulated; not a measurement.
{"property": "adsorption energy", "adsorbate": "SiMe4", "adsorbate_name": "tetramethylsilane", "adsorbate_formula": "C4H12Si", "surface": "Ru(0001), with a full layer of H in fcc hollows", "series": ["Adsorption of trimethylsilyl compounds, Me3SiX, on Ru(0001), with a full layer of H in fcc hollows, changing the group X", "Adsorption of the methylchlorosilanes on Ru(0001), with a full layer of H in fcc hollows, changing the number of Cl", "Adsorption of the methylsilanes on Ru(0001), with a full layer of H in fcc hollows, changing the number of methyl groups", "Adsorption of the compounds SiX4 on Ru(0001), with a full layer of H in fcc hollows, changing the ligands", "Adsorption of SiMe4 on Ru(0001), changing how the surface is ended"], "definition": "The energy of the slab with one adsorbate, less those of the relaxed clean slab and the free adsorbate, so that a negative one means binding. It has no zero-point, thermal or spin–orbit term.", "method": "Plane-wave PAW DFT, with a dipole correction and Gaussian smearing of 0.2 eV, extrapolated to none. r²SCAN+rVV10 relaxed the slabs at a cutoff of 570 eV with a shifted 2×2 mesh, and their energies are single points with a shifted 3×3 mesh. rev-vdW-DF2 and vdW-DF2 each relaxed the lowest structure and its references again, with no search of its own (so a looser form may be lower in it) and with the slab scaled to its own lattice, at 510 eV (570 for vdW-DF2). The free adsorbate is in a box, at Γ with 0.01 eV of smearing, relaxed from a conformer that the learned potential OrbMol chose. The DFT code's cutoffs are the middle of a smooth edge, and its single points have its search for lower electronic states. The slab's runs have no spin.", "slab": "The slab was cut from the bulk crystal, with 4 atomic layers. The lowest 2 are held at the bulk's places. Its cell has 64 Ru and 16 H, and one adsorbate on one side, which is 0.99 per nm².", "search": "The learned potential PET-MAD with D3 and another learned potential proposed poses from 240 starts and 48 further moves. DFT took a few steps in 10 trials, and went on to relax 4. The search was for the whole molecule, and didn't look for its reactions, whose products may lie much lower. Starts were put in contact, so a barrier may lie between the gas and a structure here.", "known_errors": "This sort of face wasn't checked against measurements. On others r²SCAN+rVV10 mostly bound small adsorbates too strongly, with mean errors of 23% for atoms, radicals and CO on bare metals, 31% for other molecules there and 41% on bare conducting compounds. Against the RPA on its own structures, on Cu, Ru, Mo and TiN, r²SCAN+rVV10 bound molecules more strongly by 0.42 eV on average (44%, in 38 cases), and atoms and radicals by 0.45 eV (12%, in 17). rev-vdW-DF2 did so by 21% and 13%. In 70 random cases, two searches that were at least as thorough as this one differed by over 0.05 eV in five (by up to 1.2 eV, or about 50%), and in a sixth only one of them found a minimum with the molecule whole. So a lower structure is missed in a few per cent or more. In 25 cases, 1.3 to 2 times the area moved the energy by 0.02 eV on average (1%), and 0.19 at most. On ten metallic faces two more held layers moved CO's and O's energies by 0.06 eV on average (2%), and by 0.13 at most.", "adsorption_energy_eV": {"r²SCAN+rVV10": -0.4, "rev-vdW-DF2": -0.34, "vdW-DF2": -0.35}, "agreement": "The 3 functionals agree on the sign. They span 0.06 eV, or 15% of r²SCAN+rVV10's value.", "in_r²SCAN+rVV10": {"geometry": {"about": "A bond here is a distance within 0.4 Å of the sum of two covalent radii, or 0.3 Å with H.", "binding": "No atom of it is within bonding distance of the surface, and it has no ordinary hydrogen bond.", "pair_that_comes_nearest_to_a_bond_ang": {"adsorbate H to surface Ru": 3.06}, "height_of_its_lowest_C_over_the_outermost_Ru_ang": 4.14, "largest_move_in_the_slab_but_for_H_ang": {"Ru": 0.0}, "shortest_distance_to_its_periodic_images_ang": 5.91}, "parts_of_the_energy_eV": {"straining_the_slab": 0.0, "straining_the_adsorbate": 0.0, "between_its_periodic_images_without_the_slab": 0.0, "joining_the_two_in_those_shapes": -0.4}, "rVV10's_term_within_the_whole_eV": -0.33, "bader_charges_e": {"net_on_the_adsorbate's_atoms": -0.02}, "dipole_of_the_free_adsorbate_debye": 0.0, "work_function_clean_and_covered_eV": [5.08, 5.01], "d_band_centre_of_the_clean_site_from_the_fermi_level_eV": {"Ru": -1.82}, "structure": {"about": "In Å, from the slab's nearest atom, with z along the outward normal.", "cell_ang": [[10.788, 0.0, 0.0], [-5.394, 9.343, 0.0], [0.0, 0.0, 28.0]], "adsorbate": ["Si -2.70 1.54 3.75", "C -1.21 0.60 3.11", "H -1.22 -0.44 3.45", "H -0.27 1.05 3.45", "H -1.19 0.60 2.02", "C -2.69 1.54 5.62", "H -1.79 2.02 6.01", "H -3.55 2.09 6.02", "H -2.73 0.53 6.02", "C -2.63 3.31 3.12", "H -1.72 3.82 3.45", "H -3.49 3.89 3.46", "H -2.64 3.33 2.02", "C -4.26 0.72 3.12", "H -4.34 -0.31 3.46", "H -4.28 0.71 2.03", "H -5.16 1.25 3.46"], "nearest_atoms_of_the_slab": ["H 0.00 0.00 0.00", "H -5.41 0.00 0.00", "H -2.71 4.69 0.00", "H -1.35 2.34 0.00", "H -2.71 0.00 0.00", "H -4.06 2.34 0.00", "Ru -1.36 0.78 -1.03", "Ru -2.71 3.12 -1.03", "Ru -4.06 0.78 -1.03", "H -1.36 -2.33 0.01", "H -0.01 4.67 0.01", "H -6.75 2.34 0.01", "H -4.05 -2.33 0.01", "H -5.40 4.67 0.01", "H 1.34 2.34 0.01"]}}, "as_the_other_functionals_relaxed_it": {"rev-vdW-DF2": {"lattice_longer_by_percent": 0.5, "distance_from_its_H_to_Ru_ang": 3.13}, "vdW-DF2": {"lattice_longer_by_percent": 3.6, "distance_from_its_H_to_Ru_ang": 3.22}}, "orbital_levels_from_the_vacuum_eV": {"about": "An empty level within 1.2 eV of the vacuum is left out.", "r²SCAN+rVV10": {"free_adsorbate": {"highest_filled": -7.26}}}, "runs_below": "They are those on the slab with its adsorbate, and any that ran out of memory. The references' had like inputs, and are left out with their warnings. The first steps were stopped after six on purpose, which the DFT code can call a failure.", "run_times": ["relaxations with a learned potential, and not DFT (97 atoms): 32 s on one shared H100.", "search for poses with the learned potential PET-MAD-S 1.6.0 and D3 (97 atoms): 1,064 s on 16 vCPUs (AMD EPYC).", "r²SCAN+rVV10 first steps from several poses in the DFT code, 3 runs (97 atoms): 801 to 1,864 s each on 8 vCPUs (AMD EPYC, Intel Xeon).", "r²SCAN+rVV10 relaxation, 2 runs (97 atoms): 91 to 107 s each on 8 vCPUs (AMD EPYC).", "r²SCAN+rVV10 single point, 4 runs (97 atoms): 366 to 1,182 s each on 8 vCPUs (AMD EPYC, Intel Xeon).", "rev-vdW-DF2 relaxation (97 atoms): 677 s on 8 vCPUs (Intel Xeon).", "rev-vdW-DF2 single point (97 atoms): 482 s on 8 vCPUs (Intel Xeon).", "vdW-DF2 relaxation (97 atoms): 206 s on 8 vCPUs (AMD EPYC).", "vdW-DF2 single point (97 atoms): 419 s on 8 vCPUs (Intel Xeon)."]}